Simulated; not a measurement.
{"formula": "Yb4AmO(BO3)3", "space_group": "Cm", "property": "magnetic ground state among collinear orders", "method": {"name": "r²SCAN", "program": "dft", "known_error": "On compounds of Ce, Yb and the actinides in our tests, it told rightly whether a magnet has a net moment or is an antiferromagnet in 29 of 41, and gave moments to 30 of 43 that have no magnetic order."}, "notes": ["The moments are spins alone, and a site's is that within a sphere whose radius is about 0.4 of its atom's shortest bond.", "A label such as Yb1 counts that element's sites, in the structure's order.", "The values with spin–orbit coupling rest on a further run, with no atom moved and the spins started along c. All the others leave it out.", "Nearly all the compounds of Am from which the hull is built are copies of like elements' compounds, so a missing competing phase is likelier than usual.", "r²SCAN binds trivalent Yb too weakly, by about 0.6 eV for each Yb atom beyond its usual error, and divalent YbCl₂ by 0.4, in our tests against measurement.", "A partly filled 5f shell has several states in r²SCAN, and a calculation can end in one that is up to 0.1 eV per atom above the lowest, with another gap and another ranking of the magnetic orders. In our tests against measurement, r²SCAN bound trivalent americium too weakly, by about 0.8 eV for each Am atom, and tetravalent by 0.4. So it can make americium divalent where it really isn't.", "The moments on americium are the spins alone, without the orbital moment. In trivalent americium, the usual kind, the orbital moment cancels the spin, so americium may really have no moment.", "r²SCAN can give a metal moments that are too large, or that the real one lacks, and can choose the wrong order."], "caution": "Some of these results are doubtful; see the notes after them.", "structure": {"cell": {"a": 8.288, "b": 15.999, "c": 3.576, "beta": 100.39}, "sites": [["Yb", "4b", 0, 0.1154, 0], ["Yb", "4b", 0.1136, 0.3304, 0.3395], ["Am", "2a", 0.3423, 0, 0.6652], ["B", "2a", 0.744, 0, 0.383], ["B", "4b", 0.2925, 0.203, 0.7509], ["O", "2a", 0.1529, 0, 0.0831], ["O", "2a", 0.5762, 0, 0.2941], ["O", "4b", 0.1419, 0.1785, 0.5439], ["O", "4b", 0.3287, 0.4251, 0.4286], ["O", "4b", 0.2977, 0.2789, 0.9344], ["O", "4b", 0.4308, 0.154, 0.765]], "relaxed_in": "r²SCAN", "starting_structure": "a guess, made by putting other elements into another crystal's structure, with its cell estimated from like compounds, by learned potentials and a fit to DFT's volumes"}, "values": {"magnetic_order": "ferrimagnetic", "kind_of_order_is_decided_in_this_method": true, "net_moment_μB_per_formula_unit": 0.3, "magnetisation_T": 0.015, "site_moments_μB": {"Yb1": [0.27, -0.27], "Yb2": 0.16, "Am": [5.94, -5.94], "O1": [0.05, -0.05]}, "spin_polarisation_at_fermi_level_percent": -45, "with_spin_orbit": {"sizes_of_spin_moments_μB": {"Yb": 0.12, "Am": 5.75}, "net_spin_moment_μB_per_formula_unit": 0.32}, "without_it_on_the_same_k_points": {"sizes_of_spin_moments_μB": {"Yb": {"from": 0.16, "to": 0.27}, "Am": 5.94}, "net_spin_moment_μB_per_formula_unit": 0.3}, "list_of_orders": [{"order": "parallel spins", "energy_meV_per_magnetic_atom": 0}, {"order": "the ground state's order (spins opposed in none of the Am–Am pairs at 3.58 Å, none at 8.29 Å and all at 9.01 Å)", "energy_meV_per_magnetic_atom": 2.7}, {"order": "spins opposed in none of the Am–Am pairs at 3.58 Å, all at 8.29 Å and half at 9.01 Å", "energy_meV_per_magnetic_atom": 6.5}, {"order": "spins opposed in half of the Am–Am pairs at 3.58 Å, none at 8.29 Å and none at 9.01 Å", "energy_meV_per_magnetic_atom": 23}, {"order": "spins opposed in all of the Am–Am pairs at 3.58 Å, none at 8.29 Å and none at 9.01 Å", "energy_meV_per_magnetic_atom": 50}]}, "ground_state": {"method": "r²SCAN", "program": "dft", "energy_above_hull_meV_per_atom": 6}, "notes_on_the_results": {"notes": ["By their coarse meshes of k-points, the list's energies can be several meV off.", "The polarisation is averaged over about 0.1 eV, and is negative since it favours the minority spin.", "Spins are parallel out to 8.41 Å, and opposed in all of the Am–Am pairs at 9.01 Å and in all at 9.41 Å.", "This is the lowest state found from eight collinear starts. The list's distances and energies, per Am, are from rougher runs with fewer k-points, on the structure relaxed from parallel spins. With the full k-points, and relaxed only where that promised a gain, this state lies 9.3 meV per Am below parallel spins. Relaxing this order promised next to no gain, so its structure is the one to which the parallel start relaxed. The list leaves out further states, from +31 up.", "The majority spin has a gap of 0.18 eV, with the Fermi level within 0.05 eV of its lower edge. r²SCAN puts ytterbium's filled 4f states too high, which often closes a gap, and then makes its magnetic order and spin polarisation unreliable. In that functional the crystal's electrons nearly fill whole bands, so the real one may well be a semiconductor. r²SCAN puts the filled 5f levels of americium too high and the empty ones too low, which can close a gap, and then makes its magnetic order and spin polarisation unreliable. Such salts are usually insulators, so the real crystal may well have a gap.", "Spin–orbit coupling takes the ground state's density of states at the Fermi level from 0.90 to 1.52 per eV per atom. So large a change may come from a sharp peak, and is then unreliable."]}}